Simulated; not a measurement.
{"formula": "K2NaCrF6", "space_group": "Fm-3m", "property": "phonon spectrum", "method": {"name": "harmonic phonons by finite displacements in r²SCAN+U", "program": "Our DFT code for the forces and phonopy 4.13 for the interpolation, with our own scripts for the force constants and sums", "known_error": "In our tests of r²SCAN, 11 of 136 crystals with a measured structure had an imaginary mode, and in 7 crystals whose lowest mode was at 20i to 73i cm⁻¹, VASP's lay within 9 cm⁻¹ of it."}, "notes": ["The LO–TO splitting is from Born charges and ε∞ found by perturbation theory in our DFT code with PBEsol+U, on the crystal as relaxed in PBEsol+U, with a U of 2.8 eV on Cr, so the longitudinal modes and the highest frequency are less sure than the rest.", "The optical frequencies at Γ are without the shift of the longitudinal modes.", "The zone's boundary is listed only where a wave doubles the cell.", "The dispersion's lines are in the reciprocal axes of the conventional cell, and run from Γ up to the wave that doubles the primitive cell. At ζ = 0 the longitudinal modes have their shift for that direction.", "A negative frequency is an imaginary one.", "The remaining notes are on the crystal's structure and ground state.", "In our tests on five chlorides and bromides, the gap in r²SCAN with a U was up to 1.5 eV too narrow. We have tested no fluoride, whose gap may be several eV too narrow.", "r²SCAN+U can choose the wrong magnetic order, or give one to a crystal that really has none."], "caution": "Some of these results are doubtful; see the notes after them.", "values": {"has_imaginary_modes": null, "highest_frequency_cm-1": 612, "optical_frequencies_at_gamma_cm-1": [-12, -12, -12, 112, 112, 112, 114, 114, 114, 186, 186, 186, 238, 238, 238, 255, 255, 255, 317, 317, 317, 461, 461, 543, 543, 543, 564], "highest_longitudinal_frequency_at_gamma_cm-1": 611, "frequencies_at_zone_boundary_cm-1": {"X": [16, 88, 88, 92, 94, 94, 106, 106, 113, 113, 134, 151, 193, 194, 194, 221, 226, 226, 231, 231, 270, 323, 323, 338, 461, 507, 546, 546, 556, 561], "L": [65, 76, 76, 86, 86, 103, 103, 111, 118, 118, 120, 147, 175, 201, 201, 231, 234, 234, 249, 249, 289, 294, 294, 315, 477, 477, 531, 531, 565, 611]}, "dispersion_cm-1": {"(ζ, 0, 0)": {"ζ = 0": [-12, -12, -12, 0, 0, 0, 112, 112, 114, 114, 114, 156, 186, 186, 186, 238, 238, 255, 255, 255, 273, 317, 317, 318, 461, 461, 543, 543, 564, 611], "ζ = 1/2": [8, 54, 54, 71, 71, 100, 104, 108, 108, 113, 113, 171, 189, 189, 190, 234, 234, 244, 244, 246, 263, 313, 320, 320, 461, 480, 545, 545, 562, 594], "ζ = 1": [16, 88, 88, 92, 94, 94, 106, 106, 113, 113, 134, 151, 193, 194, 194, 221, 226, 226, 231, 231, 270, 323, 323, 338, 461, 507, 546, 546, 556, 561]}, "(ζ, ζ, 0)": {"ζ = 0": [-12, -12, -12, 0, 0, 0, 112, 112, 114, 114, 114, 156, 186, 186, 186, 238, 238, 255, 255, 255, 273, 317, 317, 318, 461, 461, 543, 543, 564, 611], "ζ = 1/2": [67, 73, 73, 78, 85, 103, 105, 108, 113, 118, 118, 148, 184, 191, 200, 230, 233, 242, 243, 251, 267, 295, 313, 327, 473, 477, 531, 549, 563, 597], "ζ = 1": [16, 88, 88, 92, 94, 94, 106, 106, 113, 113, 134, 151, 193, 194, 194, 221, 226, 226, 231, 231, 270, 323, 323, 338, 461, 507, 546, 546, 556, 561]}, "(ζ, ζ, ζ)": {"ζ = 0": [-12, -12, -12, 0, 0, 0, 112, 112, 114, 114, 114, 156, 186, 186, 186, 238, 238, 255, 255, 255, 273, 317, 317, 318, 461, 461, 543, 543, 564, 611], "ζ = 1/4": [44, 52, 52, 56, 56, 84, 111, 111, 111, 115, 115, 148, 181, 192, 192, 240, 240, 246, 250, 250, 282, 306, 306, 316, 469, 469, 537, 537, 564, 612], "ζ = 1/2": [65, 76, 76, 86, 86, 103, 103, 111, 118, 118, 120, 147, 175, 201, 201, 231, 234, 234, 249, 249, 289, 294, 294, 315, 477, 477, 531, 531, 565, 611]}}, "density_of_states": {"bin_width_cm-1": 40, "percent_of_modes": [1, 8, 25, 5, 10, 11, 9, 6, 4, 0, 0, 5, 2, 8, 5, 1], "percent_imaginary": "<0.1"}, "mean_frequency_cm-1": null, "zero_point_energy_meV_per_atom": null, "vibrational_entropy_J_per_K_mol_atoms": null, "isochoric_heat_capacity_J_per_K_mol_atoms": null}, "structure": {"cell": {"a": 8.239}, "sites": [["K", "8c", 0.25, 0.25, 0.25], ["Na", "4a", 0, 0, 0], ["Cr", "4b", 0.5, 0.5, 0.5], ["F", "24e", 0.2682, 0, 0]], "relaxed_in": "r²SCAN+U (U = 1 eV on Cr)", "starting_structure": "a measured one from the Crystallography Open Database"}, "ground_state": {"method": "r²SCAN+U", "program": "our DFT code", "energy_above_hull_meV_per_atom": 0, "magnetic_order": "ferromagnetic", "kind_of_order_is_decided_in_this_method": false}, "notes_on_the_results": {"notes": ["The force constants are from frozen waves at 8 distinct wavevectors, on a superlattice that is at least 23 Å across. One more wave was calculated, where the interpolation was imaginary.", "It isn't settled whether any mode is imaginary. The lowest calculated mode is 12i cm⁻¹ at Γ. That mode's stiffness is within the calculation's noise of zero. It has 100% of its kinetic energy on F. F moves furthest.", "The sums over the modes don't count as values, since they need every mode to be real, which is in doubt. With every imaginary mode taken as a real one of the same size, the sums over the zone give a mean frequency of 244 cm⁻¹, a zero-point energy of 45.5 meV per atom, and at 298 K an entropy of 28.6 and a heat capacity of 21.6 J/(K·mol of atoms). The lowest gap in the spectrum runs from 201 to 221 cm⁻¹.", "The forces are those of its calculated ferromagnetic order at 0 K.", "The remaining notes are on the crystal's structure and ground state.", "The magnetic order is undecided, since the lowest states are too close to rank with confidence.", "The gap depends on the order: in r²SCAN+U and on the same k-points, another state, with opposed spins and no net moment, has a gap that is 0.07 eV wider."]}, "run_times": {"this_property": ["Our DFT code, r²SCAN+U single point, 6 runs (10 atoms, spin-polarised): from 8 s to 20 s (both of those: 4×4×4 k-mesh) on 4 vCPUs (AMD EPYC), summing to 95 s.", "Our DFT code, r²SCAN+U single point, 37 runs (spin-polarised): from 13 s (20 atoms, 32 k-points) to 92 s (80 atoms, 16 k-points) on 16 vCPUs (AMD EPYC), summing to 18 min.", "Our DFT code, PBEsol+U single point, 2 runs (10 atoms, spin-polarised): 6 s (4×4×4 k-mesh) and 10 s (7×7×7 k-mesh) on 4 vCPUs (AMD EPYC).", "Our DFT code, PBEsol+U relaxation (10 atoms, 4×4×4 k-mesh, spin-polarised, 5 steps): 11 s on 4 vCPUs (AMD EPYC).", "Our DFT code, PBEsol+U single point with band energies, 3 runs (10 atoms, 7×7×7 k-mesh, spin-polarised): from 10 s (bands at 26 k-points) to 12 s (bands at 34 k-points) on 4 vCPUs (AMD EPYC), summing to 33 s.", "Our DFT code, PBEsol+U DFPT permittivity and Born charges with their ground state (10 atoms, 4×4×4 k-mesh, further k-points of its own for the field's response, spin-polarised): 23 s on 4 vCPUs (AMD EPYC).", "phonopy, phonon spectrum and thermal properties from given force constants (10 atoms): 3 s on 4 vCPUs (Intel Xeon).", "phonopy, phonon density of states from given force constants (10 atoms): 4 s on 4 vCPUs (Intel Xeon).", "phonopy, phonon dispersion from given force constants (10 atoms): 3 s on 4 vCPUs (Intel Xeon).", "Together these used 5.1 vCPU-hours."]}}